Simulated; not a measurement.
{"material": "amorphous Hf₇₀Zr₂₀Al₁₀ oxide", "family": "amorphous high-κ oxides", "design": {"base": "Hf", "second": "Zr", "second_percent": 20, "third": "Al", "third_percent": 10, "fourth": null, "fourth_percent": 0, "nitrogen": 0}, "nominal_atomic_percent": {"Al": 3.39, "Hf": 23.73, "O": 66.1, "Zr": 6.78}, "method": "One cell of this glass, which learned potentials quenched from the melt and DFT then relaxed. One cell's values scatter about the glass's. Springs kept the hot anions from pairing. So fast a quench leaves more disorder than a real glass has, and the composition may really crystallise or unmix. VASP then calculated the cells in r²SCAN+rVV10 at one k-point, without spin. A cell counts as relaxed if no force is over 0.15 eV/Å. A learned potential proposes how the ions follow a strain or a field, and directions in which it slides are pinned. That can leave one cell's modulus a fifth too high. The moduli are Voigt's averages, an upper bound. Neighbours are counted within 1.32 times the cation's usual distance to its three nearest anions, and their means are over the cations. The mean bond length averages each kind of bond's median. The formation energy is from the elements' crystals and molecules, whose runs had their own cutoff and k-meshes, with no correction. The electrons' responses are plain r²SCAN's. The spectrum is of independent electrons on a finer mesh, with the empty bands raised by HSE06's shift. Tauc's line is fitted where α is 30,000 to 200,000 per cm, and no gap is given where it ends well below the cells' lowest transitions. The index is at 633 nm, from ε∞ in a finite field, with that spectrum's dispersion.", "check_against_measurements": {"summary": "Against measurements on dense films and bulk glasses of oxides and oxynitrides, this method's mean error, and its root-mean-square error in a change, were: density 1% low and 5% (45 cases); Young's modulus 18% low and 21% (29 cases); index 1% high and 3% (34 cases); dielectric constant κ 3% low and 37% (76 cases); Tauc gap 13% low and 23% (31 cases, and 1 with no value). Over amorphous materials of all sorts, they were 1% high and 2% for 50 bond lengths, and 1% high and 13% for 53 coordination numbers. No formation energy or thermal conductivity was compared.", "properties": {"density": {"bar": "met", "least_change_taken_as_resolved": "12%"}, "Young's modulus": {"bar": "missed, with an error in a change of 21% (23% among films), against a bar of 11% and 64% for predicting no change", "least_change_taken_as_resolved": "26%"}, "refractive index": {"bar": "missed, with an error in a change of 4.1% among films, against a bar of 3.5% and 19% for predicting no change", "least_change_taken_as_resolved": "7%"}, "dielectric constant κ": {"bar": "missed, with an error in a change of 37% (45% among films), against a bar of 15% and 90% for predicting no change", "least_change_taken_as_resolved": "57%"}, "Tauc gap": {"bar": "missed, with an error in a change of 23%, against a bar of 9% and 39% for predicting no change", "least_change_taken_as_resolved": "26%"}, "mean bond length": {"bar": "missed, with an error in a change of 2.7% among films, against a bar of 2% and 22% for predicting no change", "least_change_taken_as_resolved": "4%"}, "mean coordination number": {"bar": "missed, with an error in a change of 13% (15% among films), against a bar of 10% and 69% for predicting no change", "least_change_taken_as_resolved": "17%"}}}, "atoms_in_the_cell": {"Al": 4, "Hf": 24, "O": 68, "Zr": 7}, "density_g_per_cm3": 8.026, "youngs_modulus_gpa": 148.162, "mean_coordination": 6.229, "mean_bond_length_angstrom": 2.084, "formation_energy_ev_per_atom": -3.657, "bulk_modulus_gpa": 138.598, "shear_modulus_gpa": 56.044, "failures": [], "structure_from_the_learned_potential": {"cubic_cell_side_angstrom": 10.844, "positions_angstrom": {"Al": [[2.777, 2.157, 5.667], [2.468, 4.717, 3.894], [4.192, 5.806, 1.456], [3.943, 7.297, 9.839]], "Hf": [[6.555, 4.276, 1.452], [7.476, 3.992, 7.197], [10.66, 3.321, 1.844], [9.876, 7.621, 1.443], [10.728, 3.299, 7.422], [8.25, 7.29, 6.747], [10.412, 1.565, 4.597], [7.033, 9.855, 0.916], [10.001, 5.422, 4.64], [7.494, 2.056, 9.903], [7.857, 1.826, 2.466], [6.866, 6.797, 9.82], [4.092, 5.988, 7.216], [1.485, 5.66, 10.009], [2.942, 9.611, 6.856], [5.437, 4.13, 4.656], [9.273, 4.711, 10.092], [1.537, 10.27, 2.247], [4.26, 10.496, 10.101], [2.989, 2.574, 1.289], [2.907, 2.917, 8.904], [7.025, 9.761, 8.502], [0.239, 8.901, 4.96], [7.26, 7.172, 3.585]], "O": [[5.427, 8.311, 3.652], [0.21, 10.568, 9.29], [10.785, 9.723, 0.864], [9.94, 1.458, 2.448], [8.87, 3.237, 8.53], [6.29, 3.013, 3.203], [5.828, 6.258, 0.794], [7.627, 8.486, 5.111], [5.577, 0.253, 4.956], [3.732, 1.657, 10.316], [0.004, 4.955, 8.77], [6.653, 7.885, 7.896], [2.141, 8.428, 5.284], [3.266, 0.918, 2.48], [0.913, 0.133, 4.024], [2.68, 4.857, 8.212], [9.262, 6.425, 2.99], [3.113, 6.47, 0.277], [5.764, 5.053, 6.662], [0.394, 7.352, 10.691], [8.636, 6.454, 0.118], [10.27, 3.547, 3.833], [2.581, 9.764, 0.434], [5.0, 6.14, 9.033], [7.353, 0.157, 6.867], [9.599, 2.697, 10.806], [6.323, 0.194, 10.008], [9.649, 10.327, 5.319], [10.842, 4.973, 0.612], [1.174, 2.226, 8.526], [8.918, 8.983, 7.714], [0.329, 8.5, 2.963], [8.336, 0.494, 0.806], [3.247, 0.451, 5.841], [6.375, 2.49, 8.287], [10.109, 7.308, 5.745], [8.075, 5.825, 8.301], [3.566, 3.229, 4.446], [8.732, 0.539, 9.139], [3.085, 9.216, 3.083], [5.069, 8.585, 9.994], [1.113, 1.526, 0.982], [1.097, 5.53, 4.608], [2.74, 10.042, 8.793], [7.831, 5.971, 5.19], [6.546, 2.291, 0.836], [6.9, 10.759, 2.873], [3.233, 6.094, 2.896], [7.227, 4.31, 10.296], [8.493, 3.805, 1.944], [5.08, 10.179, 1.21], [1.778, 3.678, 2.524], [2.297, 3.866, 10.604], [5.007, 10.477, 7.933], [9.863, 1.651, 6.641], [4.43, 4.049, 1.447], [7.662, 8.7, 10.211], [4.15, 7.889, 6.493], [0.863, 9.794, 6.86], [9.38, 4.344, 6.274], [6.044, 5.555, 3.267], [1.108, 2.65, 5.73], [3.759, 5.572, 5.201], [8.055, 8.439, 2.047], [3.824, 2.558, 7.096], [2.404, 7.438, 8.924], [6.521, 2.852, 5.792], [8.355, 1.503, 4.413]], "Zr": [[7.583, 10.527, 4.893], [4.691, 10.472, 3.152], [3.672, 7.529, 4.314], [9.956, 10.689, 7.53], [5.448, 1.239, 6.754], [10.231, 0.716, 0.024], [1.299, 9.044, 9.959]]}}, "structure_relaxed_by_dft": {"cubic_cell_side_angstrom": 10.817, "positions_angstrom": {"Al": [[2.775, 2.148, 5.635], [2.454, 4.703, 3.901], [4.181, 5.8, 1.465], [3.942, 7.28, 9.825]], "Hf": [[6.54, 4.274, 1.445], [7.446, 3.971, 7.2], [10.641, 3.317, 1.832], [9.857, 7.603, 1.422], [10.705, 3.311, 7.399], [8.217, 7.259, 6.722], [10.392, 1.556, 4.584], [7.017, 9.847, 0.905], [9.953, 5.395, 4.623], [7.479, 2.041, 9.893], [7.841, 1.834, 2.468], [6.846, 6.789, 9.792], [4.065, 5.983, 7.207], [1.486, 5.636, 9.974], [2.932, 9.576, 6.832], [5.434, 4.151, 4.654], [9.245, 4.696, 10.067], [1.535, 10.232, 2.242], [4.25, 10.473, 10.08], [2.986, 2.564, 1.299], [2.89, 2.894, 8.893], [7.008, 9.732, 8.476], [0.235, 8.859, 4.959], [7.254, 7.165, 3.549]], "O": [[5.425, 8.304, 3.616], [0.213, 10.548, 9.259], [10.753, 9.687, 0.855], [9.921, 1.448, 2.437], [8.854, 3.216, 8.514], [6.294, 3.036, 3.206], [5.81, 6.254, 0.786], [7.621, 8.455, 5.082], [5.572, 0.256, 4.943], [3.726, 1.648, 10.307], [10.807, 4.959, 8.737], [6.624, 7.864, 7.867], [2.13, 8.38, 5.277], [3.252, 0.911, 2.48], [0.92, 0.13, 4.014], [2.658, 4.832, 8.205], [9.238, 6.418, 2.98], [3.098, 6.453, 0.279], [5.74, 5.044, 6.658], [0.378, 7.33, 10.625], [8.597, 6.428, 0.133], [10.231, 3.528, 3.82], [2.576, 9.732, 0.436], [4.989, 6.118, 9.015], [7.345, 0.152, 6.847], [9.587, 2.697, 10.78], [6.312, 0.19, 9.991], [9.632, 10.304, 5.295], [0.002, 4.974, 0.611], [1.144, 2.22, 8.526], [8.891, 8.948, 7.676], [0.338, 8.471, 2.958], [8.31, 0.522, 0.789], [3.24, 0.442, 5.82], [6.351, 2.469, 8.278], [10.076, 7.266, 5.739], [8.048, 5.805, 8.287], [3.572, 3.22, 4.426], [8.71, 0.533, 9.112], [3.077, 9.187, 3.091], [5.081, 8.56, 9.98], [1.116, 1.526, 0.973], [1.078, 5.506, 4.615], [2.738, 10.015, 8.769], [7.782, 5.94, 5.157], [6.519, 2.285, 0.852], [6.891, 10.737, 2.857], [3.213, 6.07, 2.897], [7.201, 4.279, 10.262], [8.484, 3.806, 1.927], [5.063, 10.166, 1.206], [1.771, 3.672, 2.526], [2.277, 3.844, 10.589], [5.001, 10.46, 7.926], [9.842, 1.654, 6.62], [4.42, 4.042, 1.442], [7.663, 8.684, 10.179], [4.165, 7.877, 6.456], [0.861, 9.755, 6.842], [9.336, 4.333, 6.262], [6.003, 5.569, 3.241], [1.113, 2.655, 5.715], [3.736, 5.551, 5.205], [8.049, 8.431, 2.029], [3.8, 2.547, 7.08], [2.426, 7.414, 8.876], [6.506, 2.848, 5.781], [8.336, 1.499, 4.408]], "Zr": [[7.571, 10.497, 4.873], [4.685, 10.444, 3.151], [3.672, 7.513, 4.3], [9.918, 10.67, 7.51], [5.439, 1.246, 6.738], [10.216, 0.719, 0.023], [1.294, 9.021, 9.918]]}}, "run_times": ["melt and quench on the learned potential PET-MAD-S 1.6 (with VASP's single points, to correct its pressure), 6 runs (98 to 103 atoms): 7,082 to 10,387 s each on 4 vCPUs (AMD EPYC).", "r²SCAN+rVV10 relaxation in VASP, 6 runs (98 to 103 atoms): 401 to 672 s each on 16 vCPUs (AMD EPYC).", "r²SCAN response to a field in VASP, 4 runs (98 to 103 atoms): 1,231 to 1,819 s each on 16 vCPUs (AMD EPYC, Intel Xeon).", "r²SCAN+rVV10 force constants in VASP, 4 runs (98 to 103 atoms): 486 to 955 s each on 16 vCPUs (AMD EPYC, Intel Xeon).", "r²SCAN+rVV10 elastic constants in VASP, 6 runs (98 to 103 atoms): 805 to 2,010 s each on 16 vCPUs (AMD EPYC, Intel Xeon).", "HSE06 levels in VASP, 4 runs (98 to 103 atoms): 216 to 329 s each on 16 vCPUs (AMD EPYC).", "r²SCAN optical spectrum in VASP, 4 runs (98 to 103 atoms): 555 to 1,000 s each on 16 vCPUs (AMD EPYC)."]}